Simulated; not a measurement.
{"formula": "Ca2WO5", "space_group": "C2", "property": "phonon spectrum", "method": {"name": "harmonic phonons by finite displacements in r²SCAN", "program": "The DFT code for the forces and phonopy 4.13 for the interpolation, with our own scripts for the force constants and sums", "known_error": "In our tests of r²SCAN on insulators without moments, the highest optical frequency at Γ, without any longitudinal shift, was typically 1.3% from the measured one (91 crystals) and the entropy at 298 K 1.2% (62), with nine in ten within about 6 and 4%, but one soft polar mode was 30% too low."}, "notes": ["The force constants are from frozen waves at 6 distinct wavevectors, on a superlattice that is at least 8 Å across.", "The LO–TO splitting is from Born charges and ε∞ found by perturbation theory with r²SCAN.", "The optical frequencies at Γ are without the shift of the longitudinal modes.", "On a superlattice under 10 Å across the displacements may be off by 5% or more, since it has few of the long waves on which they rest.", "The sums over the modes are given whether or not the crystal survives to each temperature, and leave out anharmonicity and thermal expansion.", "An instability between the calculated wavevectors could be missed, as could a weak one to a uniform strain.", "The Debye temperature is that of a Debye spectrum with the same mean frequency, and can lie far from the usual one, which rests on the sound waves.", "The dispersion's lines are in the reciprocal axes of the conventional cell, and run from Γ up to the wave that doubles the primitive cell. A point with * is interpolated, which is least sure for the lowest branches, and can make a real mode imaginary. At ζ = 0 the longitudinal modes have their shift for that direction. On a superlattice under 10 Å across, a low mode with * can be off by half or more, as one was in our test of HfVGe.", "Wavevectors q are in the reciprocal axes of the conventional cell.", "The values leave out spin–orbit coupling.", "The remaining notes are on the crystal's structure and ground state.", "In a wide-gap oxide of Ti, V, Nb, Ta, Mo or W, the gap in r²SCAN is typically 0 to 15% below the measured edge of absorption, by our tests."], "caution": "The crystal's structure or ground state is in some doubt; see the notes after the results.", "values": {"has_imaginary_modes": false, "highest_frequency_cm-1": 910, "optical_frequencies_at_gamma_cm-1": [158, 179, 195, 213, 215, 242, 254, 258, 298, 315, 329, 358, 375, 413, 443, 481, 583, 630, 632, 750, 835], "highest_longitudinal_frequency_at_gamma_cm-1": 864, "frequencies_at_zone_boundary_cm-1": {"q = (0, 0, 1/2)": [36, 65, 120, 126, 180, 186, 202, 232, 232, 252, 257, 305, 316, 325, 370, 411, 420, 444, 479, 592, 667, 752, 759, 844], "q = (1/2, 1/2, 0)": [63, 73, 98, 127, 172, 189, 208, 228, 247, 259, 272, 289, 295, 358, 378, 387, 442, 461, 493, 597, 621, 640, 779, 910], "q = (1, 0, 1/2)": [67, 86, 114, 116, 134, 163, 208, 235, 243, 264, 276, 286, 310, 326, 391, 415, 429, 430, 521, 610, 623, 752, 768, 835], "q = (1, 0, 0)": [73, 85, 110, 126, 165, 175, 188, 219, 226, 270, 283, 290, 298, 323, 410, 424, 430, 439, 476, 623, 677, 687, 758, 841], "q = (1/2, 1/2, 1/2)": [88, 92, 111, 126, 148, 191, 206, 219, 225, 271, 276, 290, 296, 360, 375, 392, 446, 455, 498, 591, 633, 699, 759, 910]}, "dispersion_cm-1": {"(ζ, 0, 0)": {"ζ = 0": [0, 0, 0, 158, 183, 197, 213, 221, 242, 258, 258, 298, 315, 338, 372, 413, 429, 445, 481, 630, 632, 736, 750, 835], "ζ = 1/4*": [26, 28, 49, 153, 182, 192, 208, 219, 248, 255, 266, 290, 319, 336, 375, 414, 430, 444, 481, 628, 634, 733, 751, 836], "ζ = 1/2*": [50, 54, 88, 142, 176, 181, 202, 214, 248, 259, 274, 279, 322, 326, 387, 417, 432, 442, 480, 625, 643, 723, 754, 838], "ζ = 3/4*": [68, 75, 107, 131, 167, 175, 196, 213, 235, 272, 273, 282, 312, 323, 402, 422, 432, 439, 478, 623, 660, 705, 757, 840], "ζ = 1": [73, 85, 110, 126, 165, 175, 188, 219, 226, 270, 283, 290, 298, 323, 410, 424, 430, 439, 476, 623, 677, 687, 758, 841]}, "(0, ζ, 0)": {"ζ = 0": [0, 0, 0, 165, 179, 195, 214, 215, 246, 254, 259, 299, 315, 329, 358, 375, 443, 481, 494, 583, 630, 635, 822, 864], "ζ = 1/4*": [36, 53, 81, 145, 166, 196, 219, 236, 239, 252, 266, 295, 304, 341, 363, 377, 461, 467, 489, 578, 625, 634, 803, 893], "ζ = 1/2*": [65, 79, 101, 105, 156, 193, 215, 231, 257, 257, 271, 274, 311, 359, 379, 387, 434, 479, 482, 591, 622, 637, 783, 910], "ζ = 3/4*": [69, 81, 85, 157, 167, 179, 200, 206, 234, 262, 276, 281, 306, 344, 386, 406, 425, 474, 479, 617, 649, 658, 771, 875], "ζ = 1": [73, 85, 110, 126, 165, 175, 188, 219, 226, 270, 283, 290, 298, 323, 410, 424, 430, 439, 476, 623, 677, 687, 758, 841]}, "(0, 0, ζ)": {"ζ = 0": [0, 0, 0, 158, 181, 195, 213, 216, 242, 258, 266, 298, 322, 330, 359, 410, 413, 444, 481, 604, 632, 750, 804, 835], "ζ = 1/8*": [12, 24, 51, 152, 180, 194, 213, 216, 240, 258, 269, 293, 323, 330, 362, 411, 413, 444, 481, 602, 637, 750, 796, 838], "ζ = 1/4*": [24, 46, 94, 139, 176, 191, 209, 218, 239, 257, 267, 291, 323, 328, 367, 412, 414, 444, 480, 597, 649, 750, 781, 842], "ζ = 3/8*": [33, 60, 116, 130, 178, 188, 202, 224, 238, 257, 258, 299, 321, 325, 370, 411, 418, 444, 480, 593, 662, 751, 766, 844], "ζ = 1/2": [36, 65, 120, 126, 180, 186, 202, 232, 232, 252, 257, 305, 316, 325, 370, 411, 420, 444, 479, 592, 667, 752, 759, 844]}}, "density_of_states": {"bin_width_cm-1": 50, "percent_of_modes": [1, 9, 7, 9, 11, 14, 5, 9, 6, 7, 0, 2, 6, 3, 2, 4, 1, 2, 1]}, "mean_frequency_cm-1": 358, "mean_frequency_by_element_cm-1": {"Ca": 232, "W": 191, "O": 442}, "debye_temperature_of_the_mean_frequency_K": 687, "widest_gap_cm-1": 57, "branch_groups": [{"branches": 19, "range_cm-1": [0, 521], "kinetic_energy_percent": {"O": 54, "Ca": 31, "W": 15}}, {"branches": 4, "range_cm-1": [578, 822], "kinetic_energy_percent": {"O": 94}}, {"branches": 1, "range_cm-1": [835, 910], "kinetic_energy_percent": {"O": 97}}], "zero_point_energy_meV_per_atom": 66.6, "vibrational_free_energy_meV_per_atom": {"50 K": 66, "100 K": 65, "200 K": 55, "298 K": 38, "600 K": -51, "1000 K": -224}, "vibrational_entropy_J_per_K_mol_atoms": {"50 K": 1.5, "100 K": 5.2, "200 K": 13.3, "298 K": 20.2, "600 K": 35.1, "1000 K": 47.3}, "isochoric_heat_capacity_J_per_K_mol_atoms": {"50 K": 3.1, "100 K": 8.1, "200 K": 15.3, "298 K": 19.1, "600 K": 23.0, "1000 K": 24.2}, "isochoric_specific_heat_at_298_K_J_per_g_K": 0.443, "mean_on_site_force_constant_N_per_m": {"Ca": 146, "W": 764, "O": 230}, "rms_displacement_along_one_axis_at_298_K_Å": {"Ca": 0.087, "W": 0.076, "O": 0.101}, "rms_displacement_along_one_axis_at_0_K_Å": {"Ca": 0.047, "W": 0.03, "O": 0.059}, "rms_displacement_by_axis_at_298_K_Å": {"Ca": {"a": 0.093, "b": 0.091, "c": 0.082}, "W": {"a": 0.072, "b": 0.086, "c": 0.068}, "O": {"a": 0.095, "b": 0.113, "c": 0.094}}}, "structure": {"cell": {"a": 10.57, "b": 4.236, "c": 6.498, "beta": 124.25}, "sites": [["Ca", "4c", 0.1922, 0, 0.7394], ["W", "2a", 0, 0.0603, 0], ["O", "2a", 0, 0.4826, 0], ["O", "4c", 0.0452, 0.9809, 0.3191], ["O", "4c", 0.2107, -0.0008, 0.125]], "relaxed_in": "r²SCAN", "starting_structure": "a calculated one from the Alexandria database"}, "ground_state": {"method": "r²SCAN", "program": "dft", "energy_above_hull_meV_per_atom": 71, "magnetic_order": "none"}, "notes_on_the_results": {"notes": ["The zone's boundary is listed only where a wave doubles the cell. The softest mode there has 56% of its kinetic energy on W, 22% on Ca and 22% on O, and moves the atoms mostly along b.", "The remaining notes are on the crystal's structure and ground state.", "Another structure of this formula, one from the Materials Project in space group P2_1/c, lies 29 meV per atom below the crystal."]}, "run_times": {"this_property": ["r²SCAN single point, 116 runs: from 10 s (8 atoms, 96 k-points) to 21 s (16 atoms, 48 k-points) on 4 vCPUs (AMD EPYC), summing to 32 min.", "r²SCAN DFPT permittivity and Born charges with their ground state (8 atoms, 72 k-points, further k-points of its own for the field's response): 10 s on 16 vCPUs (AMD EPYC).", "phonopy, phonon spectrum and thermal properties from given force constants (8 atoms): 5 s on 4 vCPUs (Intel Xeon).", "phonopy, phonon density of states from given force constants (8 atoms): 3 s on 4 vCPUs (Intel Xeon).", "phonopy, phonon dispersion from given force constants (8 atoms): 1 s on 4 vCPUs (Intel Xeon).", "Together these used 2.2 vCPU-hours."]}}